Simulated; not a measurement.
{"formula": "ZnTiN2", "space_group": "I-42d", "property": "surface energy and band edges", "of": {"face": "(1 1 2)", "terminations": ["half a plane of N, with N at 0.12 Å and ZnTi at 0.72 Å beneath it as cut", "half a plane of N, with ZnTi at 1.92 Å beneath it as cut"]}, "method": {"name": "r²SCAN on a slab", "program": "dft"}, "notes": ["The cut leaves half of one plane on each side, and a face that ends in a whole plane can have very different values.", "The cut breaks 11.0 Zn–N (2.04 Å) and 5.5 Ti–N (1.92 Å) bonds per nm², for the two new faces together.", "The slab's two sides differ, so its energy and stress are their means, and any pair of numbers is in the order of the terminations.", "The slab is bare and stoichiometric. A learned potential (PET-OMat) chose its cut.", "The remaining notes are on the crystal's structure and ground state.", "The gap in r²SCAN is typically 20 to 30% too narrow, by our tests."], "caution": "Some of these results are doubtful; see the notes after them.", "values": {"mean_surface_energy_J_per_m2": null, "ionisation_energy_eV": null, "electron_affinity_eV": null}, "structure": {"cell": {"a": 4.576, "c": 9.133}, "sites": [["Zn", "4a", 0, 0, 0], ["Ti", "4b", 0, 0, 0.5], ["N", "8d", 0.2726, 0.25, 0.125]], "relaxed_in": "r²SCAN", "starting_structure": "a calculated one from the Alexandria database", "slab": {"atoms": 48, "thickness_A": 15.8, "surface_cell": {"a": 5.6, "b": 6.47, "gamma": 90.0}}}, "ground_state": {"method": "r²SCAN", "program": "dft", "energy_above_hull_meV_per_atom": 11, "magnetic_order": "none"}, "notes_on_the_results": {"notes": ["As cut, the slab has an electric field inside, from a polar cut or from charge that passes between its sides, and it wasn't relaxed. Another termination of this face needn't have one. Such a field tilts a slab's levels, and makes its energy depend on its thickness. So its figures are unreliable, and none is given as a value.", "The remaining notes are on the crystal's structure and ground state.", "The crystal lies 11 meV per atom above another structure of this formula, one from the Materials Project in space group Pna2_1."], "on_the_method": {"known_error": "None applies, since it gives no value."}}, "run_times": {"this_property": ["The learned potential PET-OMat, first guess at the structure, which DFT may not use (8 atoms): 9 s on 4 vCPUs (Intel Xeon).", "The learned potential PET-OMat, screening and relaxations of candidate slabs, 4 runs (at most 128 atoms): from 59 s (1 face) to 5.2 min (13 faces) on 16 vCPUs, summing to 9.9 min.", "r²SCAN relaxation in a fixed cell, 6 runs (cell with vacuum): from 14 s (32 atoms, 9 k-points, 5 steps) to 53 s (80 atoms, 15 k-points, 4 steps) on 16 vCPUs (AMD EPYC), summing to 3.1 min.", "r²SCAN single point, 10 runs: from 6 s (8 atoms, 128 k-points) to 1.7 min (8 atoms, 2,250 k-points) on 4 vCPUs (AMD EPYC), summing to 5.6 min.", "r²SCAN single point, 10 runs (cell with vacuum): from 16 s (48 atoms, 8 k-points) to 2.9 min (40 atoms, 120 k-points) on 16 vCPUs (AMD EPYC), summing to 8.6 min.", "r²SCAN single point with band energies, 3 runs (cell with vacuum): from 44 s (48 atoms, 16 k-points, bands at 38 k-points) to 1.8 min (80 atoms, 21 k-points, bands at 18 k-points) on 16 vCPUs (AMD EPYC), summing to 4.0 min.", "r²SCAN single point with band energies, 2 runs (8 atoms, bands at 1 k-point): 5 s (75 k-points) and 6 s (5×5×5 k-mesh) on 4 vCPUs (AMD EPYC).", "HSE06 single point with band energies (8 atoms, 5×5×5 k-mesh, bands at 3 k-points): 16 s on 16 vCPUs (AMD EPYC).", "HSE06 single point, 3 runs (cell with vacuum): from 39 s (32 atoms, 9 k-points) to 2.0 min (48 atoms, 8 k-points) on 16 vCPUs (AMD EPYC), summing to 3.7 min.", "Together these used 8.3 vCPU-hours.", "These runs were for 5 cuts of its faces together."]}}